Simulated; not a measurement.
{"formula": "MgFeTiO4", "space_group": "P4_122", "property": "effective masses", "method": {"name": "r²SCAN+U without spin–orbit coupling or phonons, as the bare bands' conductivity masses, averaged over each edge's carriers at 300 K", "program": "The DFT code and BoltzTraP2 26.3.1"}, "notes": ["A carrier's mass is the harmonic mean over directions.", "The distance to the next band is the least at one k-point, among the states within 0.1 eV of the edge.", "The masses are averaged over magnetic domains.", "The moments are held in their order, which a real crystal may have lost at 300 K. Another order, even of nearly the same energy, can halve or double a heavy mass.", "These masses can depend strongly on the U, and with the same U two codes differed by a quarter in one of our tests. Real carriers in such a crystal may hop as small polarons, which are left out.", "The remaining notes are on the crystal's structure and ground state.", "In our tests on oxides, the gap in r²SCAN with a U missed measured ones by 0.5 eV on average, and was about as often too wide as too narrow.", "r²SCAN+U can choose the wrong magnetic order, or give one to a crystal that really has none."], "caution": "Some of these results are doubtful; see the notes after them.", "values": {"electron_mass_mₑ": 9.1, "electron_masses_by_direction_mₑ": {"in the ab plane": 17, "along c": 4.7}, "electron_density_of_states_mass_mₑ": 8.8, "effective_density_of_conduction_states_at_300_K_per_cm3": 6.5e+20, "distance_to_the_next_conduction_band_of_its_spin_eV": 0.0, "hole_mass_mₑ": 23, "hole_masses_by_direction_mₑ": {"in the ab plane": 34, "along c": 14}, "hole_density_of_states_mass_mₑ": 17, "effective_density_of_valence_states_at_300_K_per_cm3": 1.8e+21, "distance_to_the_next_valence_band_of_its_spin_eV": 0.0}, "structure": {"cell": {"a": 6.057, "c": 8.338}, "sites": [["Mg", "4a", 0, 0.2476, 0], ["Fe", "4c", 0.2481, 0.2481, 0.375], ["Ti", "4b", 0.5, 0.2404, 0], ["O", "8d", 0.0315, 0.2641, 0.7518], ["O", "8d", 0.2603, 0.4771, 0.9856]], "relaxed_in": "r²SCAN+U (U = 2.5 eV on Fe and 1.4 eV on Ti)", "starting_structure": "a calculated one from the Open Quantum Materials Database"}, "ground_state": {"method": "r²SCAN+U", "program": "dft", "energy_above_hull_meV_per_atom": 4, "magnetic_order": "antiferromagnetic"}, "notes_on_the_results": {"notes": ["The magnetic cell is twice as large as the crystal's primitive cell. That folds the bands, so the next band can be the same one, brought from another wavevector.", "The remaining notes are on the crystal's structure and ground state.", "The lowest calculated mixture of competing phases rests on the fitted energy of Fe, with which that metal's compounds are usually off by 0.1 eV for each of its atoms, and seldom by over 0.3. Alloys and other metal-rich compounds of Fe are left out in r²SCAN+U, and one of them might lower the mixture."], "on_the_method": {"known_error": "We have no test on magnets or on bands as narrow as its electrons' and holes', whose masses depend strongly on the functional and the U, and whose real carriers often hop as small polarons."}}, "run_times": {"this_property": ["r²SCAN+U single point with band energies, 6 runs (56 atoms, 90 k-points, spin-polarised): from 2.0 min (bands at 26 k-points) to 8.4 min (bands at 160 k-points) on 16 vCPUs (AMD EPYC), summing to 35 min.", "BoltzTraP2, band interpolation and Boltzmann transport (56 atoms, 42 bands, 117 irreducible k-points): 7 s on 4 vCPUs (AMD EPYC).", "Together these used 9.4 vCPU-hours."]}}